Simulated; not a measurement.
{"formula": "ErCu2Si2", "space_group": "I4/mmm", "property": "surface energy and work function", "of": {"face": "(1 0 1)", "termination": "half a plane of Er, with Cu at 0.91 Å beneath it as cut"}, "method": {"name": "r²SCAN on a slab", "program": "our DFT code", "known_error": "In our r²SCAN tests, work functions were 0.2 eV too low on average and up to 0.7 (37 faces of 16 crystals), and five elements' mean surface energies within 21% of measurement; compounds' are untested."}, "notes": ["The surface stress is rough: in our test on one face of a metal, it went from 0.8 to 1.9 N/m with the mesh and the thickness.", "The cut leaves half of one plane on each side, and a face that ends in a whole plane can have very different values.", "The cut breaks 19.1 Er–Cu (3.16 Å), 19.1 Er–Si (3.01 Å), 9.6 Cu–Cu (2.78 Å) and 9.6 Cu–Si (2.36 Å) bonds per nm², for the two new faces together.", "The slab is bare and stoichiometric. A learned potential (PET-OMat) chose its cut and starting positions, from which r²SCAN relaxed it. A reconstruction may have been missed, and no other thickness was tried.", "The remaining notes are on the crystal's structure and ground state.", "Er is calculated as trivalent, with its 4f electrons held in the core, so their moment and levels are left out. Its PAW file is pslibrary's, regenerated with an added f projector that was set by agreement with VASP."], "values": {"surface_energy_J_per_m2": 1.73, "work_function_eV": 3.26, "tensile_surface_stress_averaged_over_directions_N_per_m": 0.6, "outer_atoms_move_out_from_slab_middle_A": {"Er": -0.31}}, "structure": {"cell": {"a": 3.927, "c": 9.907}, "sites": [["Er", "2a", 0, 0, 0], ["Cu", "4d", 0, 0.5, 0.25], ["Si", "4e", 0, 0, 0.3825]], "relaxed_in": "r²SCAN", "starting_structure": "a calculated one from the Materials Project", "slab": {"atoms": 40, "thickness_A": 14.6, "surface_cell": {"a": 3.93, "b": 10.66, "gamma": 90.0}}}, "ground_state": {"method": "r²SCAN", "program": "our DFT code", "energy_above_hull_meV_per_atom": 0, "magnetic_order_without_4f_moments": "none"}, "notes_on_the_results": {"notes": ["Another cut of this face gives 1.82 J/m², as the mean of its two sides."]}, "run_times": {"this_property": ["The learned potential PET-OMat, first guess at the structure, which DFT may not use (5 atoms): 7 s on 4 vCPUs (AMD EPYC).", "The learned potential PET-OMat, screening and relaxations of candidate slabs, 3 runs (at most 112 atoms): from 32 s (1 face) to 4.0 min (13 faces) on 16 vCPUs, summing to 5.1 min.", "Our DFT code, r²SCAN relaxation in a fixed cell, 5 runs (cell with vacuum): from 26 s (15 atoms, 100 k-points, 5 steps) to 73 s (40 atoms, 40 k-points, 4 steps) on 16 vCPUs, summing to 4.1 min.", "Our DFT code, r²SCAN single point, 6 runs: from 20 s (10 atoms, 1,372 k-points) to 85 s (40 atoms, 84 k-points, cell with vacuum) on 16 vCPUs (AMD EPYC), summing to 4.7 min.", "Our DFT code, r²SCAN single point, 4 runs: from 14 s (5 atoms, 14×14×14 k-mesh) to 58 s (15 atoms, 196 k-points, cell with vacuum) on 4 vCPUs (AMD EPYC), summing to 2.8 min.", "Together these used 3.9 vCPU-hours.", "These runs were for 5 cuts of its faces together."]}}